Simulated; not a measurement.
{"formula": "NiCoMnTe3", "space_group": "P2_1/m", "property": "one free layer's structure and bands, and the energy to peel it off the crystal", "method": {"name": "r²SCAN+rVV10", "program": "dft", "known_error": "Layers with moments or a Hubbard U are all but untested against measurement, and in our tests of r²SCAN+rVV10 on others its exfoliation energies lay within the wide scatter of measurements for three crystals and 35% under the one measurement for a fourth, and of gapless layers only graphene has been compared, whose work function it put 0.3 eV too low."}, "notes": ["The layer's values leave out spin–orbit coupling.", "The free layer keeps the order of spins that it has within the crystal, though the crystal as a whole is antiferromagnetic, and no other was tried.", "r²SCAN can give a metal moments that the real one lacks, so the layer's may be false, and so may the bands that it has with them.", "The shortest contact between the crystal's layers is Te–Te.", "The layer was relaxed with about 14 Å of vacuum between its images, keeping its symmetry, and wasn't tested for distortions or unstable vibrations. Its cell is converged to about 0.3% by its stress, with any steps made between relaxations in fixed cells.", "The space group and the ground state are the bulk crystal's, as are the sizes of the errors in the later notes, though their warnings about the method hold for the layer too.", "The remaining notes are on the crystal's structure and ground state.", "r²SCAN+rVV10 can give a metal moments that are too large, or that the real one lacks, and can choose the wrong order.", "r²SCAN puts the magnetic metals Cr, Fe and Co too low in energy beside many of their compounds, so this crystal's energy above the hull may be too high."], "caution": "The crystal's structure or ground state is in some doubt; see the notes after the results.", "structure": {"free_layer": {"layer_group_in_its_standard_setting": "p2_1/m11", "cell": {"a": 3.744, "b": 10.589, "gamma": 90.0}, "columns": ["element", "x", "y", "height_Å", "moment_within_its_sphere_μB"], "atoms": [["Ni", 0.75, 0.958, -0.737, 0.54], ["Ni", 0.25, 0.042, 0.737, 0.54], ["Co", 0.75, 0.5831, -0.021, 1.84], ["Co", 0.25, 0.4169, 0.021, 1.84], ["Mn", 0.75, 0.205, -0.064, -3.8], ["Mn", 0.25, 0.795, 0.064, -3.8], ["Te", 0.75, 0.7481, -1.881, 0.11], ["Te", 0.25, 0.077, -1.815, 0.1], ["Te", 0.75, 0.4021, -1.725, 0.05], ["Te", 0.25, 0.5979, 1.725, 0.05], ["Te", 0.75, 0.923, 1.815, 0.1], ["Te", 0.25, 0.2519, 1.881, 0.11]], "relaxed_in": "r²SCAN+rVV10"}, "bulk_crystal": {"cell": {"a": 7.383, "b": 3.795, "c": 10.022, "beta": 106.11}, "sites": [["Ni", "2e", 0.0391, 0.25, 0.426], ["Co", "2e", 0.5915, 0.25, 0.0841], ["Mn", "2e", 0.2035, 0.25, 0.7013], ["Te", "2e", 0.5742, 0.25, 0.828], ["Te", "2e", 0.7346, 0.25, 0.5027], ["Te", "2e", 0.9489, 0.25, 0.1651]], "relaxed_in": "r²SCAN+rVV10", "starting_structure": "a calculated one from the Open Quantum Materials Database"}}, "values": {"exfoliation_energy_meV_per_Å2": 23.5, "exfoliation_energy_meV_per_atom": 79, "layer_band_gap_eV": 0.0, "layer_states_at_fermi_level_per_eV_per_atom": 0.29, "layer_work_function_eV": 4.82, "layer_magnetic_order": "ferrimagnetic", "layer_net_moment_μB_per_formula_unit": 0.99, "layer_thickness_between_outermost_nuclei_Å": 3.76, "layer_strain_when_freed_percent": {"least": -1.3, "greatest": -0.8}, "layer_spacing_in_the_crystal_Å": 6.66, "shortest_contact_between_layers_Å": 3.76}, "ground_state": {"method": "r²SCAN+rVV10", "program": "dft", "energy_above_hull_meV_per_atom": 78, "magnetic_order": "antiferromagnetic", "kind_of_order_is_decided_in_this_method": false}, "notes_on_the_results": {"notes": ["The remaining notes are on the crystal's structure and ground state.", "The magnetic order is undecided, since the lowest states are too close to rank with confidence."]}, "run_times": {"this_property": ["r²SCAN+rVV10 single point, 12 runs (spin-polarised): from 35 s (12 atoms, 90 k-points, cell with vacuum) to 18 min (24 atoms, 450 k-points) on 16 vCPUs, summing to 96 min.", "r²SCAN+rVV10 relaxation in a fixed cell, 4 runs (12 atoms, 90 k-points, spin-polarised, cell with vacuum): from 33 s to 51 s (both of those: 5 steps) on 16 vCPUs (AMD EPYC), summing to 2.9 min.", "r²SCAN+rVV10 single point with band energies (12 atoms, 90 k-points, bands at 130 k-points, spin-polarised, cell with vacuum): 63 s on 16 vCPUs (AMD EPYC).", "Together these used 27 vCPU-hours."]}}